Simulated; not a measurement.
{"formula": "Fr2Li3Br5", "space_group": "C2/m", "property": "relaxed structure and formation energy", "method": {"name": "r²SCAN+rVV10", "program": "dft", "known_error": "On compounds with a large volume per atom in our tests, it missed measured formation enthalpies by 0.06 eV per atom and volumes by 1.7% on average."}, "notes": ["A learned potential took the relaxation's first steps, and DFT finished it. No distortion of lower symmetry was looked for, except any that an order of spins or orbitals brings, so the crystal may be unstable against one.", "The values with spin–orbit coupling rest on a further run, with no atom moved. All the others leave it out.", "The hull is built from a list of measured and predicted phases of these elements, in the same method. Most of those were relaxed by a learned potential and then loosely by DFT, which in a few left the potential's cell as it was.", "A label such as Li1 counts that element's sites, in the structure's order.", "The formation energy is relative to bcc Fr (a calculated form, as the solid has never been made), bcc Li and solid Br₂.", "Our list of phases has no other structure of this formula, so none was compared.", "Nearly all the compounds of Fr from which the hull is built are copies of like elements' compounds, so a missing competing phase is likelier than usual.", "Francium has no stable isotope, so this crystal is radioactive.", "The gap of a halide in r²SCAN+rVV10 is typically 25 to 35% too narrow, by our tests.", "With spin–orbit coupling a gap in r²SCAN+rVV10 is usually too narrow, so it needn't be nearer the real one than the gap without."], "values": {"formation_energy_eV_per_atom": -1.828, "energy_above_hull_meV_per_atom": 12, "band_gap_eV": 4.76, "gap_is_direct": true, "least_direct_gap_eV": 4.76, "density_g_per_cm3": 4.58, "volume_Å3_per_atom": 31.38, "magnetic_order": "none", "formation_energy_with_spin_orbit_eV_per_atom": -1.826, "band_gap_with_spin_orbit_eV": 4.62, "least_direct_gap_with_spin_orbit_eV": 4.62, "dimensions_of_bonding": 3, "is_polar": false, "nearest_neighbours_Å": {"Li–Br": 2.48, "Fr–Br": 3.63}, "neighbours": {"Fr": "8 Br at 3.63 to 3.96 Å", "Li1": "6 Br (2 at 2.85 and 4 at 2.86 Å) [LiBr₆ octahedron, angles 82 to 98°]", "Li2": "4 Br (2 at 2.48 and 2 at 2.52 Å) [LiBr₄ tetrahedron, angles 107 to 118°]", "Br1": "2 Li at 2.48 Å (180° apart) and 4 Fr at 3.63 Å", "Br2": "3 Li (2 at 2.52 and 1 at 2.85 Å, the nearest two 118° apart) and 3 Fr (2 at 3.71 and 1 at 3.96 Å)", "Br3": "3 Li (1 at 2.48 and 2 at 2.86 Å) and 3 Fr (1 at 3.66 and 2 at 3.76 Å)"}, "shortest_distances_of_other_pairs_Å": {"Li–Li": 3.46}, "lowest_mixture_of_other_formulas": [{"formula": "Fr3Li2Br5", "space_group": "Imm2", "share_of_atoms": 0.667, "formation_energy_eV_per_atom": -1.892, "structure_is_by_analogy": true}, {"formula": "LiBr", "space_group": "Fm-3m", "share_of_atoms": 0.333, "formation_energy_eV_per_atom": -1.736, "structure_is_from": "the Materials Project"}], "energy_above_that_mixture_meV_per_atom": 12}, "structure": {"cell": {"a": 15.972, "b": 4.316, "c": 10.03, "beta": 114.79}, "sites": [["Fr", "4i", 0.189, 0, 0.7256], ["Li", "2a", 0, 0, 0], ["Li", "4i", 0.4539, 0, 0.7077], ["Br", "2d", 0, 0.5, 0.5], ["Br", "4i", 0.1294, 0, 0.3001], ["Br", "4i", 0.4036, 0, 0.0607]], "relaxed_in": "r²SCAN+rVV10", "before_relaxation": {"source": "a guess, made by putting other elements into another crystal's structure, with its cell estimated from like compounds, by learned potentials and a fit to DFT's volumes", "space_group": "C2/m", "cell": {"a": 15.935, "b": 4.405, "c": 10.189, "beta": 114.96}, "sites": [["Fr", "4i", 0.1883, 0, 0.7243], ["Li", "2a", 0, 0, 0], ["Li", "4i", 0.4538, 0, 0.7091], ["Br", "2d", 0, 0.5, 0.5], ["Br", "4i", 0.1308, 0, 0.2997], ["Br", "4i", 0.4007, 0, 0.061]]}}, "notes_on_the_results": {"notes": ["Through its 6 Br, Li1 shares edges with 6 Li. Through its 4 Br, Li2 shares edges with 2 Li, and corners with 3 Li (Li–Br–Li 118 to 180°). That count leaves out Fr.", "The relaxed crystal is itself among the listed phases, one built by analogy with a form of Cs₂Li₃Br₅.", "No moments survive from a start with parallel spins.", "The band gap is direct, at Γ."]}, "run_times": {"relaxation_and_ground_state": ["The learned potential PET-MAD, first guess at the structure, which DFT may not use (10 atoms): 14 s on 4 vCPUs (AMD EPYC).", "r²SCAN+rVV10 single point, 3 runs (10 atoms): from 29 s (24 k-points) to 71 s (36 k-points, spin-polarised) on 4 vCPUs (Intel Xeon), summing to 2.6 min.", "r²SCAN+rVV10 relaxation (10 atoms, 36 k-points, 7 steps): 62 s on 16 vCPUs (Intel Xeon).", "r²SCAN+rVV10 single point with band energies (10 atoms, 36 k-points, bands at 81 k-points): 23 s on 16 vCPUs (Intel Xeon).", "r²SCAN+rVV10 single point with band energies (10 atoms, 36 k-points, bands at 5 k-points): 39 s on 4 vCPUs (Intel Xeon).", "r²SCAN+rVV10+SOC single point with band energies, 2 runs (10 atoms, 24 k-points): 43 s (bands at 11 k-points) and 4.1 min (with a search for the band edges over many further k-points) on 16 vCPUs (Intel Xeon).", "Together these used 1.9 vCPU-hours."]}}